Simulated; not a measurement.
{"formula": "Y2Cu3AgAl4", "space_group": "P-4m2", "property": "relaxed structure and formation energy", "method": {"name": "r²SCAN", "program": "dft", "known_error": "On alloys and other crystals with few anions or none in our tests, it missed measured formation enthalpies by 0.05 eV per atom and volumes by 1.5% on average. Its competing phases and elements may have used any of our builds. Put on one zero, their energies agreed within 0.13 meV per atom in nine of ten, but about one magnetic run in fifty ended in another state."}, "notes": ["A learned potential took the relaxation's first steps, and DFT finished it. No distortion of lower symmetry was looked for, except any that an order of spins or orbitals brings, so the crystal may be unstable against one.", "The hull is built from a list of measured and predicted phases of these elements, in the same method. Most of those were relaxed by a learned potential and then loosely by DFT, which in a few left the potential's cell as it was.", "In our tests the cohesive energies of 22 transition metals missed by 0.4 eV per atom on average, and a compound carries its elements' errors in proportion.", "The states at the Fermi level are averaged over about 0.1 eV.", "A label such as Cu1 counts that element's sites, in the structure's order.", "The formation energy is relative to hcp Y (ferromagnetic in r²SCAN, unlike the real metal; the moments lower that metal by about 40 meV per Y atom), fcc Cu, fcc Ag and fcc Al.", "Our list of phases has no other structure of this formula, so none was compared."], "structure": {"cell": {"a": 4.151, "c": 10.274}, "sites": [["Y", "2g", 0, 0.5, 0.2561], ["Cu", "1a", 0, 0, 0], ["Cu", "2g", 0, 0.5, 0.6292], ["Ag", "1b", 0.5, 0.5, 0], ["Al", "1c", 0.5, 0.5, 0.5], ["Al", "1d", 0, 0, 0.5], ["Al", "2g", 0, 0.5, 0.8605]], "relaxed_in": "r²SCAN", "before_relaxation": {"source": "a calculated one from the Alexandria database", "space_group": "P-4m2", "cell": {"a": 4.154, "c": 10.458}, "sites": [["Y", "2g", 0, 0.5, 0.2577], ["Cu", "1a", 0, 0, 0], ["Cu", "2g", 0, 0.5, 0.6298], ["Ag", "1b", 0.5, 0.5, 0], ["Al", "1c", 0.5, 0.5, 0.5], ["Al", "1d", 0, 0, 0.5], ["Al", "2g", 0, 0.5, 0.8579]]}}, "values": {"formation_energy_eV_per_atom": -0.423, "energy_above_hull_meV_per_atom": 50, "cohesive_energy_eV_per_atom": 4.14, "band_gap_eV": 0.0, "states_at_fermi_level_per_eV_per_atom": 0.44, "unenhanced_sommerfeld_coefficient_mJ_per_K2_per_mol_of_atoms": 1.03, "density_g_per_cm3": 5.48, "volume_Å3_per_atom": 17.7, "magnetic_order": "none", "dimensions_of_bonding": 3, "is_polar": false, "nearest_neighbours_Å": {"Cu–Al": 2.38, "Ag–Al": 2.52, "Y–Cu": 3.16}, "neighbours": {"Y": "6 Cu (4 at 3.16 and 2 at 3.35 Å), 8 Al (4 at 3.17 and 4 at 3.25 Å) and 2 Ag at 3.35 Å", "Cu1": "4 Al at 2.52 Å, 4 Ag at 2.94 Å and 4 Y at 3.35 Å [distorted cuboctahedron]", "Cu2": "5 Al (1 at 2.38 and 4 at 2.46 Å) and 4 Y at 3.16 Å", "Ag": "4 Al at 2.52 Å, 4 Cu at 2.94 Å and 4 Y at 3.35 Å [distorted cuboctahedron]", "Al1 and Al2": "4 Cu at 2.46 Å, 4 Al at 2.94 Å and 4 Y at 3.25 Å [distorted cuboctahedron]", "Al3": "3 Cu (1 at 2.38 and 2 at 2.52 Å), 2 Ag at 2.52 Å and 4 Y at 3.17 Å"}, "shortest_distances_of_other_pairs_Å": {"Cu–Cu": 3.96}, "lowest_mixture_of_other_formulas": [{"formula": "Y2Cu5Al5", "space_group": "Pmmm", "share_of_atoms": 0.708, "formation_energy_eV_per_atom": -0.481, "structure_is_from": "Alexandria"}, {"formula": "YAgAl", "space_group": "Imm2", "share_of_atoms": 0.146, "formation_energy_eV_per_atom": -0.469, "structure_is_by_analogy": true}, {"formula": "Y2Ag4Al3", "space_group": "C2/m", "share_of_atoms": 0.115, "formation_energy_eV_per_atom": -0.415, "structure_is_from": "our own calculations"}, {"formula": "Y3Cu2Al7", "space_group": "R-3m", "share_of_atoms": 0.031, "formation_energy_eV_per_atom": -0.539, "structure_is_from": "the Materials Project"}], "energy_above_that_mixture_meV_per_atom": 50}, "notes_on_the_results": {"notes": ["No lower state came from starting with parallel or opposed spins."]}, "run_times": {"relaxation_and_ground_state": ["The learned potential PET-MAD, first guess at the structure, which DFT may not use (10 atoms): 17 s on 4 vCPUs (AMD EPYC).", "r²SCAN single point, 8 runs (10 atoms): from 20 s (64 k-points, spin-polarised) to 66 s (486 k-points) on 4 vCPUs (Intel Xeon), summing to 4.2 min.", "r²SCAN single point, 4 runs (20 atoms, spin-polarised, light settings): from 12 s (98 k-points) to 38 s (108 k-points) on 16 vCPUs, summing to 86 s.", "r²SCAN relaxation, 2 runs (10 atoms, 5 steps): 9 s (256 k-points) and 19 s (486 k-points) on 16 vCPUs.", "r²SCAN single point with band energies (10 atoms, 256 k-points, bands at 126 k-points): 15 s on 16 vCPUs (Intel Xeon).", "Together these used 52 vCPU-minutes."]}}